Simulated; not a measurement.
{"formula": "CdGeN2", "space_group": "Pna2_1", "property": "Raman spectrum", "method": {"name": "harmonic modes at Γ, from force constants, Born charges and Raman tensors by perturbation theory in r²SCAN, with Placzek's formula for a powder's areas at 532 nm and 300 K, off resonance", "program": "The DFT code, with our own scripts for the modes, their symmetries and their areas", "known_error": "In our tests on 40 insulators, half of 110 measured Raman lines were met within 1.4%, and nine in ten within 7%; the line of largest area was the one that is measured strongest in 8 of 10 crystals (whose spectra we took from memory), and no efficiency was set against a measured one."}, "notes": ["Strongest means of largest area. Widths aren't calculated, and a narrow line may stand taller.", "Only a few kinds of bond are examined in naming a mode's motion, so it may also stretch others.", "Stability away from Γ wasn't calculated.", "The remaining notes are on the crystal's structure and ground state.", "The gap in r²SCAN is typically 20 to 30% too narrow, by our tests."], "caution": "Some of these results are doubtful; see the notes after them.", "structure": {"cell": {"a": 5.613, "b": 6.891, "c": 5.425}, "sites": [["Cd", "4a", 0.0789, 0.1236, 0], ["Ge", "4a", 0.0662, 0.6254, 0.0033], ["N", "4a", 0.0475, 0.5928, 0.3435], ["N", "4a", 0.1143, 0.1576, 0.4151]], "relaxed_in": "r²SCAN", "starting_structure": "a calculated one from the Materials Project"}, "values": {"lines_allowed_by_symmetry": 45, "strongest_line_cm-1": 560, "strongest_line_percent_of_area": 51, "strongest_line_efficiency_1e-9_per_cm_per_sr": 200, "total_efficiency_1e-9_per_cm_per_sr": 390, "lines": [{"frequency_cm-1": 89, "symmetry": "A1", "area_percent_of_strongest": 9, "kinetic_energy_and_motion": "Cd 91%"}, {"frequency_cm-1": 93, "symmetry": "A2", "area_percent_of_strongest": 6, "kinetic_energy_and_motion": "Cd 82%"}, {"frequency_cm-1": 97, "symmetry": "B1", "area_percent_of_strongest": "<1", "kinetic_energy_and_motion": "Cd 80%"}, {"frequency_cm-1": 107, "symmetry": "A2", "area_percent_of_strongest": "<1", "kinetic_energy_and_motion": "Cd 93%"}, {"frequency_cm-1": 116, "symmetry": "A1", "area_percent_of_strongest": "<1", "kinetic_energy_and_motion": "Cd 89%"}, {"frequency_cm-1": 117, "symmetry": "B2", "area_percent_of_strongest": "<1", "kinetic_energy_and_motion": "Cd 88%"}, {"frequency_cm-1": 119, "symmetry": "B1", "area_percent_of_strongest": "<1", "kinetic_energy_and_motion": "Cd 88%"}, {"frequency_cm-1": 128, "symmetry": "A2", "area_percent_of_strongest": "<1", "kinetic_energy_and_motion": "Cd 93%"}, {"frequency_cm-1": 130, "symmetry": "B2", "area_percent_of_strongest": "<1", "kinetic_energy_and_motion": "Cd 98%"}, {"frequency_cm-1": 159, "symmetry": "B1", "area_percent_of_strongest": "<1", "kinetic_energy_and_motion": "Ge 47%, Cd 45%"}, {"frequency_cm-1": 168, "symmetry": "A1", "area_percent_of_strongest": 2, "kinetic_energy_and_motion": "Ge 58%, Cd 33%"}, {"frequency_cm-1": 181, "symmetry": "A1", "area_percent_of_strongest": 3, "kinetic_energy_and_motion": "Ge 70%, Cd 20%"}, {"frequency_cm-1": 184, "symmetry": "A2", "area_percent_of_strongest": "<1", "kinetic_energy_and_motion": "Ge 84%"}, {"frequency_cm-1": 187, "symmetry": "B2", "area_percent_of_strongest": "<1", "kinetic_energy_and_motion": "Ge 47%, Cd 46%"}, {"frequency_cm-1": 240, "symmetry": "B1", "area_percent_of_strongest": "<1", "kinetic_energy_and_motion": "Ge 74%, Cd 16%"}, {"frequency_cm-1": 241, "symmetry": "A2", "area_percent_of_strongest": 1, "kinetic_energy_and_motion": "Ge 71%, Cd 17%"}, {"frequency_cm-1": 280, "symmetry": "B2", "area_percent_of_strongest": "<1", "kinetic_energy_and_motion": "Ge 81%"}, {"frequency_cm-1": 291, "symmetry": "A1", "area_percent_of_strongest": 1, "kinetic_energy_and_motion": "Ge 87%"}, {"frequency_cm-1": 306, "symmetry": "B2", "area_percent_of_strongest": "<1", "kinetic_energy_and_motion": "Ge 89%"}, {"frequency_cm-1": 306, "symmetry": "B1", "area_percent_of_strongest": "<1", "kinetic_energy_and_motion": "Ge 76%"}, {"frequency_cm-1": 311, "symmetry": "A2", "area_percent_of_strongest": 3, "kinetic_energy_and_motion": "Ge 88%"}, {"frequency_cm-1": 387, "symmetry": "A2", "area_percent_of_strongest": "<1", "kinetic_energy_and_motion": "N 91%"}, {"frequency_cm-1": 396, "symmetry": "B1", "area_percent_of_strongest": 1, "kinetic_energy_and_motion": "N 91%"}, {"frequency_cm-1": 399, "symmetry": "A1", "area_percent_of_strongest": 6, "kinetic_energy_and_motion": "N 96%"}, {"frequency_cm-1": 414, "symmetry": "A1", "area_percent_of_strongest": 3, "kinetic_energy_and_motion": "N 90%"}, {"frequency_cm-1": 440, "symmetry": "B1", "area_percent_of_strongest": 2, "kinetic_energy_and_motion": "N 89%"}, {"frequency_cm-1": 440, "symmetry": "B2", "area_percent_of_strongest": 2, "kinetic_energy_and_motion": "N 96%"}, {"frequency_cm-1": 460, "symmetry": "B2", "area_percent_of_strongest": "<1", "kinetic_energy_and_motion": "N 89%"}, {"frequency_cm-1": 470, "symmetry": "A2", "area_percent_of_strongest": "<1", "kinetic_energy_and_motion": "N 97%"}, {"frequency_cm-1": 518, "symmetry": "A2", "area_percent_of_strongest": 5, "kinetic_energy_and_motion": "N 89%"}, {"frequency_cm-1": 533, "symmetry": "B1", "area_percent_of_strongest": 2, "kinetic_energy_and_motion": "N 88%"}, {"frequency_cm-1": 537, "symmetry": "A1", "area_percent_of_strongest": 8, "kinetic_energy_and_motion": "N 82%, Ge 17%; stretches Ge–N"}, {"frequency_cm-1": 560, "symmetry": "A1", "area_percent_of_strongest": 100, "kinetic_energy_and_motion": "N 99%"}, {"frequency_cm-1": 564, "symmetry": "B2", "area_percent_of_strongest": 5, "kinetic_energy_and_motion": "N 83%, Ge 17%; stretches Ge–N"}, {"frequency_cm-1": 590, "symmetry": "B2", "area_percent_of_strongest": 2, "kinetic_energy_and_motion": "N 95%"}, {"frequency_cm-1": 608, "symmetry": "A2", "area_percent_of_strongest": 13, "kinetic_energy_and_motion": "N 91%; stretches Ge–N"}, {"frequency_cm-1": 622, "symmetry": "B1", "area_percent_of_strongest": 1, "kinetic_energy_and_motion": "N 90%"}, {"frequency_cm-1": 722, "symmetry": "A1", "area_percent_of_strongest": 6, "kinetic_energy_and_motion": "N 92%; stretches Ge–N"}, {"frequency_cm-1": 731, "symmetry": "B1", "area_percent_of_strongest": "<1", "kinetic_energy_and_motion": "N 92%; stretches Ge–N"}, {"frequency_cm-1": 741, "symmetry": "B2", "area_percent_of_strongest": "<1", "kinetic_energy_and_motion": "N 94%; stretches Ge–N"}, {"frequency_cm-1": 757, "symmetry": "A2", "area_percent_of_strongest": 5, "kinetic_energy_and_motion": "N 93%; stretches Ge–N"}, {"frequency_cm-1": 772, "symmetry": "A1", "area_percent_of_strongest": "<1", "kinetic_energy_and_motion": "N 93%; stretches Ge–N"}, {"frequency_cm-1": 781, "symmetry": "A2", "area_percent_of_strongest": 3, "kinetic_energy_and_motion": "N 95%; stretches Ge–N"}, {"frequency_cm-1": 798, "symmetry": "B2", "area_percent_of_strongest": "<1", "kinetic_energy_and_motion": "N 100%; stretches Ge–N"}, {"frequency_cm-1": 806, "symmetry": "B1", "area_percent_of_strongest": "<1", "kinetic_energy_and_motion": "N 95%; stretches Ge–N"}], "optical_modes_by_where_symmetry_allows_them": {"Raman": "12A2", "Raman and infrared": "11A1 + 11B1 + 11B2"}, "mean_electronic_permittivity": 6.1}, "ground_state": {"method": "r²SCAN", "program": "dft", "energy_above_hull_meV_per_atom": 0, "magnetic_order": "none"}, "notes_on_the_results": {"notes": ["In the vibration at 560 cm⁻¹, with the largest move of an atom taken as 0.1 Å, the first-order changes of length include +0.03 to +0.06 Å for Ge–N (1.85 to 1.87 Å long, and changing most at 1.87) and −0.07 to −0.04 Å for Cd–N (2.25 to 2.27 Å long, and changing most at 2.27).", "For the three strongest lines, the sites with at least 15% of the kinetic energy are: N2 (62%) and N1 (37%) in the A1 line at 560 cm⁻¹; N2 (82%) in the A2 line at 608 cm⁻¹; Cd (91%) in the A1 line at 89 cm⁻¹. An element's sites are numbered in the structure's order.", "With a least direct gap of only 1.46 eV in r²SCAN, the Raman strengths are rough, and in our test a gap of 1.2 eV gave ZnO the wrong strongest line. They grow fast as a gap narrows, so any error in the gap shows in them, and a laser of 2.33 eV that is near the real gap, or above it, gives other strengths, by resonance.", "Polar modes are given at their transverse frequencies, with only the Raman area that is scattered within about 15 cm⁻¹ of those. Their longitudinal and oblique waves scatter at other frequencies, up to 827 cm⁻¹, and are left out of the lines, the total and the shares."]}, "run_times": {"this_property": ["r²SCAN DFPT Γ-point phonons, permittivity and Born charges with their ground state (16 atoms, 120 k-points, further k-points of its own for the field's response): 9 s on one H100 GPU.", "r²SCAN DFPT Raman tensors and χ⁽²⁾ with their ground state (16 atoms, 80 k-points, 567-point k-mesh for the density and further k-points of its own for the field's response): 13 min on 16 vCPUs (AMD EPYC).", "Together these used 3.5 vCPU-hours and 9 s of an H100."]}}